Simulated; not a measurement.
{"formula": "LaMg3Rh4", "space_group": "P4/mmm", "property": "orbital make-up of the electronic states", "method": {"name": "r²SCAN, with Löwdin's projections of the states", "program": "our DFT code", "known_error": "In our tests on 61 crystals, our DFT code and VASP agreed within 0.05 eV on a centre and 1 point on a share nine times in ten, but another choice of orbitals often changes a share by 10 to 60% of itself, and typically moves a centre by 0.1 eV, or by 0.3 for an early metal's d and 0.7 for a metal's p."}, "notes": ["Our DFT code projects the states on free atoms' orbitals, made orthogonal by Löwdin's method, and our own script averages over energy, so counts and shares are approximate.", "A shell's centre is the mean energy of the middle 80% of its filled states, over all its element's atoms, and its marks are the means around their 10% and 90% points. Its count includes its share of the bonds, so a formally empty shell has one too.", "Energies are from the Fermi level, and states are counted down to −12 eV, or −17 for La 5d. A shell may have gaps between its marks, so its centre is a mean and needn't be a level. Weight in a distant band can pull a mark far out, and the centre too.", "Densities of states are of both spins, and are converged to about 5%, except beside narrow peaks and in dips. Those at the Fermi level are averaged over about 0.1 eV, so beside a steep edge they take in its tail.", "The rest of the states lies in shells that aren't named, such as most elements' outer s, or in no orbital, as between the atoms. Most metals' empty p shells aren't projected on, so their neighbours' counts and shares take in part of that weight.", "The d shell of La is wide enough to take in part of the neighbours' states, so its weight in the filled states and at the Fermi level can be too high.", "The f shell of La is empty in the free atom, so its count is mixed in from other states, and its weight in the filled states and at the Fermi level depends much on the projection."], "structure": {"cell": {"a": 4.545, "c": 6.457}, "sites": [["La", "1a", 0, 0, 0], ["Mg", "1b", 0, 0, 0.5], ["Mg", "1c", 0.5, 0.5, 0], ["Mg", "1d", 0.5, 0.5, 0.5], ["Rh", "4i", 0, 0.5, 0.2658]], "relaxed_in": "r²SCAN", "starting_structure": "a calculated one from the Alexandria database"}, "values": {"filled_shells": {"La 5d": {"electrons_per_atom": 2.6, "centre_eV": -2.72, "lower_mark_eV": -4.2, "upper_mark_eV": -0.9}, "La 4f": {"electrons_per_atom": 0.3, "centre_eV": -1.73, "lower_mark_eV": -3.0, "upper_mark_eV": -0.8}, "Rh 4d": {"electrons_per_atom": 8.7, "centre_eV": -1.95, "lower_mark_eV": -3.4, "upper_mark_eV": -0.8}}, "states_at_the_fermi_level_per_eV_per_atom": 0.55, "mean_states_per_eV_per_atom_in_ranges_from_the_fermi_level": {"−1.5 to 0 eV": 1.21, "−0.3 to 0 eV": 0.53, "0 to 0.3 eV": 0.44, "0 to 1.5 eV": 0.31}, "shares_at_the_fermi_level_percent": {"Rh 4d": 59, "La 5d": 11, "La 4f": 1, "the rest": 30}, "states_at_the_fermi_level_per_eV_per_atom_of_its_element": {"La 5d": 0.47, "La 4f": 0.03, "Rh 4d": 0.65}}, "ground_state": {"method": "r²SCAN", "program": "our DFT code", "energy_above_hull_meV_per_atom": 52, "magnetic_order": "none"}, "notes_on_the_results": {"notes": ["Within 1.5 eV of the Fermi level the density of states, per eV and atom and averaged over about 0.1 eV, is highest (2.01) at −1.05 eV. Within 1.5 eV of the Fermi level it is lowest (0.24) at +0.85 eV."]}, "run_times": {"this_property": ["Our DFT code, r²SCAN single point with density of states (8 atoms, 384 k-points, 2,250-point k-mesh for the density of states): 14 s on 16 vCPUs (AMD EPYC)."]}}